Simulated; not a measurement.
{"formula": "CaMg3Pd2", "space_group": "P6/mmm", "property": "relaxed structure and formation energy", "method": {"name": "r²SCAN", "program": "dft", "known_error": "On alloys and other crystals with few anions or none in our tests, it missed measured formation enthalpies by 0.05 eV per atom and volumes by 1.5% on average. Its competing phases and elements may have used any of our builds. Put on one zero, their energies agreed within 0.13 meV per atom in nine of ten, but about one magnetic run in fifty ended in another state."}, "notes": ["A learned potential took the relaxation's first steps, and DFT finished it. No distortion of lower symmetry was looked for, except any that an order of spins or orbitals brings, so the crystal may be unstable against one.", "The hull is built from a list of measured and predicted phases of these elements, in the same method. Most of those were relaxed by a learned potential and then loosely by DFT, which in a few left the potential's cell as it was.", "In our tests the cohesive energies of 22 transition metals missed by 0.4 eV per atom on average, and a compound carries its elements' errors in proportion.", "The states at the Fermi level are averaged over about 0.1 eV.", "The formation energy is relative to fcc Ca, hcp Mg and fcc Pd (ferromagnetic in r²SCAN, unlike the real metal; the moments lower that metal by about 10 meV per Pd atom).", "Our list of phases has no other structure of this formula, so none was compared."], "caution": "Some of these results are doubtful; see the notes after them.", "values": {"formation_energy_eV_per_atom": -0.502, "energy_above_hull_meV_per_atom": 62, "cohesive_energy_eV_per_atom": 3.07, "band_gap_eV": 0.0, "states_at_fermi_level_per_eV_per_atom": 0.35, "unenhanced_sommerfeld_coefficient_mJ_per_K2_per_mol_of_atoms": 0.82, "density_g_per_cm3": 4.33, "volume_Å3_per_atom": 20.85, "magnetic_order": "ferromagnetic", "kind_of_order_is_decided_in_this_method": false, "net_moment_μB_per_formula_unit": 0.42, "dimensions_of_bonding": 3, "is_polar": false, "nearest_neighbours_Å": {"Mg–Pd": 2.7, "Ca–Pd": 3.38}, "neighbours": {"Ca": "6 Pd at 3.38 Å, 12 Mg at 3.61 Å and 2 Ca at 4.22 Å", "Mg": "4 Pd at 2.70 Å, 4 Mg at 2.92 Å and 4 Ca at 3.61 Å [distorted icosahedron]", "Pd": "6 Mg at 2.70 Å, 3 Pd at 3.38 Å and 3 Ca at 3.38 Å"}, "lowest_mixture_of_other_formulas": [{"formula": "Mg2Pd", "space_group": "Fd-3m", "share_of_atoms": 0.5, "formation_energy_eV_per_atom": -0.528, "structure_is_from": "the Materials Project"}, {"formula": "CaMgPd", "space_group": "Pnma", "share_of_atoms": 0.5, "formation_energy_eV_per_atom": -0.6, "structure_is_from": "the Materials Project"}], "energy_above_that_mixture_meV_per_atom": 62}, "structure": {"cell": {"a": 5.849, "c": 4.221}, "sites": [["Ca", "1a", 0, 0, 0], ["Mg", "3g", 0.5, 0, 0.5], ["Pd", "2c", "1/3", "2/3", 0]], "relaxed_in": "r²SCAN", "before_relaxation": {"source": "a calculated one from the Alexandria database", "space_group": "P6/mmm", "cell": {"a": 5.924, "c": 4.201}, "sites": [["Ca", "1a", 0, 0, 0], ["Mg", "3g", 0.5, 0, 0.5], ["Pd", "2c", "1/3", "2/3", 0]]}}, "notes_on_the_results": {"notes": ["The magnetic order is undecided, since no order with opposed spins was tried. DFT often gives a metal weak moments that the real one lacks, so this one's may not be real."]}, "run_times": {"relaxation_and_ground_state": ["The learned potential PET-MAD, first guess at the structure, which DFT may not use (6 atoms): 15 s on 4 vCPUs (AMD EPYC).", "r²SCAN single point, 5 runs (6 atoms): from 4 s (324 k-points, light settings) to 13 s (972 k-points, spin-polarised) on 4 vCPUs (AMD EPYC), summing to 35 s.", "r²SCAN relaxation (6 atoms, 441 k-points, spin-polarised, 5 steps): 10 s on 16 vCPUs (AMD EPYC).", "r²SCAN single point with band energies (6 atoms, 972 k-points, bands at 164 k-points, spin-polarised): 9 s on 16 vCPUs (AMD EPYC).", "Together these used 8.4 vCPU-minutes."]}}